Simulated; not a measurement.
{"formula": "RbAg2AsS4", "space_group": "I222", "property": "effective masses", "method": {"name": "r²SCAN+rVV10 without spin–orbit coupling or phonons, as the bare bands' conductivity masses, averaged over each edge's carriers at 300 K", "program": "The DFT code and BoltzTraP2 26.3.1"}, "notes": ["A carrier's mass is the harmonic mean over directions.", "The distance to the next band is the least at one k-point, among the states within 0.1 eV of the edge.", "Coordinates of k are in the reciprocal axes of the conventional cell.", "The remaining notes are on the crystal's structure and ground state.", "r²SCAN+rVV10 puts Cu's and Ag's filled d levels too high, so such a compound's gap is typically 0.6 to 1.1 eV too narrow, and can close."], "caution": "Some of these results are doubtful; see the notes after them.", "structure": {"cell": {"a": 6.648, "b": 7.01, "c": 8.249}, "sites": [["Rb", "2a", 0, 0, 0], ["Ag", "4j", 0, 0.5, 0.197], ["As", "2c", 0, 0, 0.5], ["S", "8k", 0.1875, 0.1844, 0.3497]], "relaxed_in": "r²SCAN+rVV10", "starting_structure": "a calculated one from the Alexandria database"}, "values": {"electron_mass_mₑ": 0.54, "electron_masses_by_direction_mₑ": {"along a": 0.49, "along b": 0.55, "along c": 0.59}, "electron_density_of_states_mass_mₑ": 0.59, "effective_density_of_conduction_states_at_300_K_per_cm3": 1.1e+19, "conduction_bottom_at": "Γ", "distance_to_the_next_conduction_band_eV": 1.61, "hole_mass_mₑ": 0.5, "hole_masses_by_direction_mₑ": {"along a": 0.42, "along b": 0.47, "along c": 0.68}, "hole_density_of_states_mass_mₑ": 0.5, "effective_density_of_valence_states_at_300_K_per_cm3": 8.9e+18, "valence_top_at": "zone-boundary point k = (0, 0, 1)", "distance_to_the_next_valence_band_eV": 1.09}, "ground_state": {"method": "r²SCAN+rVV10", "program": "dft", "energy_above_hull_meV_per_atom": 0, "magnetic_order": "none"}, "notes_on_the_results": {"notes": ["The gap of these bands, 0.93 eV, is well under HSE06's with spin–orbit coupling, 1.65, so their edges may be other states than the real ones, or have other shapes."], "on_the_method": {"known_error": "These bands' gap is far from HSE06's, which our tests don't cover, and a light band's mass can then be off by a factor of two or more."}}, "run_times": {"this_property": ["r²SCAN+rVV10 single point with band energies, 2 runs (8 atoms, 5×5×5 k-mesh): 18 s (bands at 58 k-points) and 56 s (bands at 63 k-points) on 4 vCPUs (Intel Xeon).", "r²SCAN+rVV10 single point with band energies, 4 runs (8 atoms, 5×5×5 k-mesh): from 10 s (bands at 151 k-points) to 17 s (bands at 175 k-points) on 16 vCPUs, summing to 54 s.", "BoltzTraP2, band interpolation and Boltzmann transport (8 atoms, 2 bands, 423 irreducible k-points): 20 s on 4 vCPUs (AMD EPYC).", "Together these used 21 vCPU-minutes."]}}